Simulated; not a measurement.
{"formula": "Ba3PdPt", "space_group": "C2/m", "property": "relaxed structure and formation energy", "method": {"name": "r²SCAN", "program": "our DFT code", "known_error": "On alloys and other crystals with few anions or none in our tests, it missed measured formation enthalpies by 0.05 eV per atom and volumes by 1.5% on average. Its competing phases and elements may have used any of our builds. Put on one zero, their energies agreed within 0.13 meV per atom in nine of ten, but about one magnetic run in fifty ended in another state."}, "notes": ["The values with spin–orbit coupling rest on a further run, with no atom moved. All the others leave it out. In our tests on six compounds, our DFT code and VASP differed by 0.01 eV per atom on average in the coupling's effect on the formation energy.", "The hull is built from a list of measured and predicted phases of these elements, in the same method. Most of those were relaxed by a learned potential and then loosely by DFT, which in a few left the potential's cell as it was.", "In our tests the cohesive energies of 22 transition metals missed by 0.4 eV per atom on average, and a compound carries its elements' errors in proportion.", "The states at the Fermi level are averaged over about 0.1 eV.", "A label such as Ba1 counts that element's sites, in the structure's order.", "The formation energy is relative to bcc Ba, fcc Pd (ferromagnetic in r²SCAN, unlike the real metal; the moments lower that metal by about 10 meV per Pd atom) and fcc Pt.", "Our list of phases has no other structure of this formula, so none was compared."], "structure": {"cell": {"a": 15.154, "b": 4.461, "c": 11.74, "beta": 102.19}, "sites": [["Ba", "4i", 0.114, 0, 0.2378], ["Ba", "4i", 0.1285, 0, 0.5887], ["Ba", "4i", 0.361, 0, 0.0983], ["Pd", "4i", 0.4843, 0, 0.6134], ["Pt", "4i", 0.2603, 0, 0.8324]], "relaxed_in": "r²SCAN", "before_relaxation": {"source": "a calculated one from the Alexandria database", "space_group": "C2/m", "cell": {"a": 15.152, "b": 4.525, "c": 11.833, "beta": 101.92}, "sites": [["Ba", "4i", 0.1116, 0, 0.2345], ["Ba", "4i", 0.1308, 0, 0.5878], ["Ba", "4i", 0.3615, 0, 0.0989], ["Pd", "4i", 0.4827, 0, 0.6126], ["Pt", "4i", 0.2615, 0, 0.8331]]}}, "values": {"formation_energy_eV_per_atom": -0.627, "energy_above_hull_meV_per_atom": 42, "cohesive_energy_eV_per_atom": 3.81, "band_gap_eV": 0.0, "states_at_fermi_level_per_eV_per_atom": 0.48, "unenhanced_sommerfeld_coefficient_mJ_per_K2_per_mol_of_atoms": 1.14, "density_g_per_cm3": 6.11, "volume_Å3_per_atom": 38.79, "magnetic_order": "none", "formation_energy_with_spin_orbit_eV_per_atom": -0.594, "band_gap_with_spin_orbit_eV": 0.0, "states_at_fermi_level_with_spin_orbit_per_eV_per_atom": 0.5, "dimensions_of_bonding": 3, "is_polar": false, "nearest_neighbours_Å": {"Pd–Pd": 2.8, "Ba–Pt": 3.11}, "neighbours": {"Ba1": "2 Pt at 3.15 Å, 2 Pd at 3.37 Å and 1 Ba at 4.08 Å", "Ba2": "1 Pt at 3.12 Å, 4 Pd (2 at 3.18 and 2 at 3.44 Å) and 2 Ba at 4.01 and 4.08 Å", "Ba3": "3 Pt (2 at 3.11 and 1 at 3.17 Å) and 1 Pd at 3.69 Å", "Pd": "1 Pd at 2.80 Å and 7 Ba at 3.18 to 3.69 Å", "Pt": "6 Ba at 3.11 to 3.17 Å [octahedron, angles 86 to 94°]"}, "lowest_mixture_of_other_formulas": [{"formula": "Ba2Pt", "space_group": "R-3m", "share_of_atoms": 0.6, "formation_energy_eV_per_atom": -0.723, "structure_is_from": "Alexandria"}, {"formula": "BaPd", "space_group": "P6_3/mmc", "share_of_atoms": 0.4, "formation_energy_eV_per_atom": -0.589, "structure_is_from": "the Materials Project"}], "energy_above_that_mixture_meV_per_atom": 42}, "notes_on_the_results": {"notes": ["DFT reaches this structure both by itself and after a learned potential has taken the relaxation's first steps. No distortion of lower symmetry was looked for, except any that an order of spins or orbitals brings, so the crystal may be unstable against one.", "No lower state came from starting with parallel spins. The relaxation ended with a net 0.08 μB in its cell of 10 atoms, which counts as only a trace, so the final run had no spin."]}, "run_times": {"relaxation_and_ground_state": ["The learned potential PET-MAD, first guess at the structure, which DFT may not use (10 atoms): 12 s on 4 vCPUs (AMD EPYC).", "Our DFT code, r²SCAN single point, 3 runs (10 atoms): from 18 s (96 k-points, light settings) to 40 s (30 k-points, spin-polarised) on 4 vCPUs (AMD EPYC), summing to 95 s.", "Our DFT code, r²SCAN single point, 2 runs (10 atoms, 96 k-points, spin-polarised, light settings): 11 to 19 s each on 16 vCPUs (AMD EPYC).", "Our DFT code, r²SCAN relaxation, 4 runs (10 atoms): from 18 s (48 k-points, spin-polarised, 4 steps) to 71 s (120 k-points, spin-polarised, 6 steps) on 16 vCPUs (AMD EPYC), summing to 2.6 min.", "Our DFT code, r²SCAN single point with band energies (10 atoms, 144 k-points, bands at 184 k-points): 21 s on 16 vCPUs (AMD EPYC).", "Our DFT code, r²SCAN single point with density of states (10 atoms, 60 k-points, 480-point k-mesh for the density of states): 16 s on 16 vCPUs (AMD EPYC).", "Our DFT code, r²SCAN+SOC single point with density of states (10 atoms, 60 k-points, 480-point k-mesh for the density of states): 49 s on 16 vCPUs (AMD EPYC).", "Together these used 80 vCPU-minutes."]}}